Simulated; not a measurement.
{"formula": "Pd5Cu4Au", "space_group": "P4/mmm", "property": "relaxed structure and formation energy", "method": {"name": "r²SCAN", "program": "dft", "known_error": "On alloys and other crystals with few anions or none in our tests, it missed measured formation enthalpies by 0.05 eV per atom and volumes by 1.5% on average. Its competing phases and elements may have used any of our builds. Put on one zero, their energies agreed within 0.13 meV per atom in nine of ten, but about one magnetic run in fifty ended in another state."}, "notes": ["A learned potential took the relaxation's first steps, and DFT finished it. No distortion of lower symmetry was looked for, except any that an order of spins or orbitals brings, so the crystal may be unstable against one.", "The values with spin–orbit coupling rest on a further run, with no atom moved. All the others leave it out.", "The hull is built from a list of measured and predicted phases of these elements, in the same method. Most of those were relaxed by a learned potential and then loosely by DFT, which in a few left the potential's cell as it was.", "In our tests the cohesive energies of 22 transition metals missed by 0.4 eV per atom on average, and a compound carries its elements' errors in proportion.", "The states at the Fermi level are averaged over about 0.1 eV.", "A label such as Pd1 counts that element's sites, in the structure's order.", "The formation energy is relative to fcc Pd (ferromagnetic in r²SCAN, unlike the real metal; the moments lower that metal by about 10 meV per Pd atom), fcc Cu and fcc Au.", "Our list of phases has no other structure of this formula, so none was compared."], "structure": {"cell": {"a": 2.972, "c": 15.659}, "sites": [["Pd", "1a", 0, 0, 0], ["Pd", "2g", 0, 0, 0.1909], ["Pd", "2g", 0, 0, 0.3815], ["Cu", "2h", 0.5, 0.5, 0.0955], ["Cu", "2h", 0.5, 0.5, 0.2865], ["Au", "1d", 0.5, 0.5, 0.5]], "relaxed_in": "r²SCAN", "before_relaxation": {"source": "a calculated one from the Alexandria database", "space_group": "P4/mmm", "cell": {"a": 3.009, "c": 15.857}, "sites": [["Pd", "1a", 0, 0, 0], ["Pd", "2g", 0, 0, 0.191], ["Pd", "2g", 0, 0, 0.3818], ["Cu", "2h", 0.5, 0.5, 0.0954], ["Cu", "2h", 0.5, 0.5, 0.2866], ["Au", "1d", 0.5, 0.5, 0.5]]}}, "values": {"formation_energy_eV_per_atom": -0.116, "energy_above_hull_meV_per_atom": 5, "cohesive_energy_eV_per_atom": 4.07, "band_gap_eV": 0.0, "states_at_fermi_level_per_eV_per_atom": 0.59, "unenhanced_sommerfeld_coefficient_mJ_per_K2_per_mol_of_atoms": 1.38, "density_g_per_cm3": 11.8, "volume_Å3_per_atom": 13.83, "magnetic_order": "none", "formation_energy_with_spin_orbit_eV_per_atom": -0.117, "band_gap_with_spin_orbit_eV": 0.0, "states_at_fermi_level_with_spin_orbit_per_eV_per_atom": 0.59, "dimensions_of_bonding": 3, "is_polar": false, "nearest_neighbours_Å": {"Pd–Cu": 2.57, "Pd–Au": 2.8}, "neighbours": {"Pd1": "8 Cu at 2.58 Å and 6 Pd (4 at 2.97 and 2 at 2.99 Å)", "Pd2": "8 Cu at 2.58 Å and 6 Pd (4 at 2.97, 1 at 2.98 and 1 at 2.99 Å)", "Pd3": "4 Cu at 2.57 Å, 4 Au at 2.80 Å and 5 Pd (4 at 2.97 and 1 at 2.98 Å)", "Cu1": "8 Pd at 2.58 Å and 6 Cu (4 at 2.97 and 2 at 2.99 Å)", "Cu2": "8 Pd (4 at 2.57 and 4 at 2.58 Å) and 5 Cu (4 at 2.97 and 1 at 2.99 Å)", "Au": "8 Pd at 2.80 Å and 4 Au at 2.97 Å"}, "shortest_distances_of_other_pairs_Å": {"Cu–Au": 3.34}, "lowest_mixture_of_other_formulas": [{"formula": "PdCu", "space_group": "Pm-3m", "share_of_atoms": 0.8, "formation_energy_eV_per_atom": -0.124, "structure_is_from": "the Materials Project"}, {"formula": "PdAu", "space_group": "I4_1/amd", "share_of_atoms": 0.2, "formation_energy_eV_per_atom": -0.111, "structure_is_from": "our own calculations"}], "energy_above_that_mixture_meV_per_atom": 5}, "notes_on_the_results": {"notes": ["The relaxed crystal is itself among the listed phases, one from Alexandria.", "No lower state came from starting with parallel spins."]}, "run_times": {"relaxation_and_ground_state": ["The learned potential PET-MAD, first guess at the structure, which DFT may not use (10 atoms): 13 s on 4 vCPUs (AMD EPYC).", "r²SCAN single point, 5 runs (10 atoms): from 10 s (64 k-points, spin-polarised) to 20 s (676 k-points) on 4 vCPUs (AMD EPYC), summing to 79 s.", "r²SCAN relaxation (10 atoms, 324 k-points, 5 steps): 10 s on 16 vCPUs (AMD EPYC).", "r²SCAN single point with band energies (10 atoms, 507 k-points, bands at 169 k-points): 10 s on 16 vCPUs (AMD EPYC).", "r²SCAN single point with density of states (10 atoms, 162 k-points, 1,296-point k-mesh for the density of states): 23 s on 4 vCPUs (AMD EPYC).", "r²SCAN+SOC single point with density of states (10 atoms, 162 k-points, 1,296-point k-mesh for the density of states): 31 s on 16 vCPUs (AMD EPYC).", "Together these used 21 vCPU-minutes."]}}